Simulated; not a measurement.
{"formula": "TiNiPtZn", "space_group": "I-4m2", "property": "core-level shift in X-ray photoemission", "of": {"line": "Pt 4f", "reference": "platinum, in space group 225"}, "method": {"name": "r²SCAN without spin–orbit coupling, with a core electron lifted to the Fermi level on one atom in a supercell of 32 atoms, and the valence electrons relaxed (ΔSCF). Our own script subtracts the reference crystal's result", "program": "VASP 6.6.1", "known_error": "In our tests on 43 lines of metals it missed the measured shifts by 0.3 eV on average, and Pd's and Pt's in intermetallics were about 0.6 too high."}, "notes": ["A positive shift is a higher binding energy than the reference's. The initial-state part is from the level's depth in the ground state, and the screening part is positive where the hole is screened less well than in the reference. Satellites, vibrations and surfaces are left out.", "The level's depth is from the crystal's own cell, and the screening part from two runs of the supercell with the same settings, with the hole and without. There the hole's atom is a species of its own, and the others may have softer PAW files.", "The reference was calculated at its measured structure."], "structure": {"cell": {"a": 3.85, "c": 7.294}, "sites": [["Ti", "2a", 0, 0, 0], ["Ni", "2c", 0, 0.5, 0.25], ["Pt", "2d", 0, 0.5, 0.75], ["Zn", "2b", 0, 0, 0.5]], "relaxed_in": "r²SCAN", "starting_structure": "a calculated one from the Alexandria database"}, "values": {"binding_energy_from_the_fermi_level_eV": 72.56, "binding_energy_shift_eV": 1.49, "initial_state_part_eV": 0.86, "screening_part_eV": 0.63, "counted_from": "the Fermi level", "reference_counted_from": "the Fermi level"}, "ground_state": {"method": "r²SCAN", "program": "our DFT code", "energy_above_hull_meV_per_atom": 0, "magnetic_order": "none"}, "run_times": {"this_property": ["VASP, r²SCAN ground state with its core levels, 2 runs: 17 s (1 atom, 24×24×24 k-mesh) and 3.5 min (4 atoms, 3,888 k-points) on 16 vCPUs (AMD EPYC).", "VASP, r²SCAN ΔSCF core-level binding energy from a ground state and a core-hole run, 2 runs: 4.8 min (27 atoms, 4×4×4 k-mesh) and 10 min (32 atoms, 75 k-points) on 16 vCPUs (AMD EPYC).", "Together these used 5.0 vCPU-hours.", "Its runs, timed or not, include those on its reference."]}}